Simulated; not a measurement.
{"formula": "BaCo(SeO3)2", "space_group": "Pnma", "property": "surface energy and band edges", "of": {"face": "(1 0 1)", "termination": "Ba, with 2 O at 0.35 Å beneath it as cut"}, "method": {"name": "r²SCAN+U (U = 2.3 eV on Co) on a slab, with HSE06 for the band edges that are marked so", "program": "dft", "known_error": "Magnets with a gap are untested, and on ten faces of other crystals ionisation energies were on average 0.8 eV too low in r²SCAN and 0.4 eV off in HSE06, and up to 1.7 and 1.1 too low. No slab in those tests had a U."}, "notes": ["The slab was started in the crystal's magnetic order, and no other was tried at the face.", "The band edges are the crystal's own, and leave out the face's states in the gap.", "The moments are sizes, for each element's outermost atoms, however deep those lie. Each is within a sphere whose radius is about 0.4 of its atom's shortest bond, so a change in that bond at the face changes the value by that alone.", "The slab is bare and stoichiometric. A learned potential (PET-OMat) chose its cut and starting positions, from which r²SCAN+U relaxed it, with its middle held. A reconstruction may have been missed.", "The remaining notes are on the crystal's structure and ground state.", "In our tests on oxides, the gap in r²SCAN with a U missed measured ones by 0.5 eV on average, and was about as often too wide as too narrow.", "r²SCAN+U can choose the wrong magnetic order, or give one to a crystal that really has none."], "caution": "Some of these results are doubtful; see the notes after them.", "values": {"surface_energy_J_per_m2": 0.44, "ionisation_energy_eV": 5.44, "electron_affinity_eV": 1.92, "ionisation_energy_hse06_eV": 5.93, "electron_affinity_hse06_eV": 1.49, "gap_at_face_eV": 3.12, "filled_surface_states_above_valence_top_eV": 0.23, "empty_surface_states_below_conduction_bottom_eV": 0.17, "tensile_surface_stress_averaged_over_directions_N_per_m": 0.1, "outer_atoms_move_out_from_slab_middle_A": {"Ba": -0.53}, "moment_within_spheres_of_topmost_atoms_μB": {"Co": 2.58}, "their_moment_within_spheres_in_the_crystal_μB": {"Co": 2.62}}, "structure": {"cell": {"a": 15.088, "b": 5.497, "c": 7.28}, "sites": [["Ba", "4c", 0.1178, 0.25, 0.0759], ["Co", "4c", 0.3754, 0.25, 0.2066], ["Se", "4c", 0.0149, 0.25, 0.6285], ["Se", "4c", 0.2314, 0.25, 0.5323], ["O", "4c", 0.3429, 0.25, 0.4862], ["O", "4c", 0.4065, 0.25, 0.9281], ["O", "8d", 0.0242, 0.0117, 0.7791], ["O", "8d", 0.2262, 0.0094, 0.6789]], "relaxed_in": "r²SCAN+U (U = 2.3 eV on Co)", "starting_structure": "a calculated one from the Materials Project", "slab": {"atoms": 120, "thickness_A": 19.7, "surface_cell": {"a": 5.5, "b": 16.75, "gamma": 90.0}}}, "ground_state": {"method": "r²SCAN+U", "program": "dft", "energy_above_hull_meV_per_atom": 0, "magnetic_order": "antiferromagnetic"}, "notes_on_the_results": {"notes": ["Those differ slightly, which adds to the error of any difference between the runs, and can by itself fail a check.", "In HSE06 the crystal and the slab may have their open shells in different states, so its band edges are less sure.", "The cut breaks 8.7 Ba–O (2.79 to 2.90 Å), 4.3 Ba–Se (3.61 to 3.74 Å) and 2.2 Co–O (2.09 Å) bonds per nm², besides 4.3 Ba–O (3.57 to 3.58 Å) contacts, for the two new faces together.", "In the slab's middle, the orbitals that have a U started from the crystal's own filling. Near its faces they went on from a thinner slab's, which had started from that too. The free atoms were slightly shaken. Some or all of the outer Co ions ended in another filling than the crystal's. The outer ions' other fillings weren't searched, and one may lie lower.", "Another cut of this face gives 0.43 J/m²."]}, "run_times": {"this_property": ["The learned potential PET-OMat, first guess at the structure, which DFT may not use (40 atoms): 14 s on 4 vCPUs (AMD EPYC).", "The learned potential PET-OMat, screening and relaxations of candidate slabs, 4 runs: from 3.0 min (at most 96 atoms, 1 face) to 16 min (at most 200 atoms, 8 faces) on 16 vCPUs, summing to 30 min.", "r²SCAN+U relaxation in a fixed cell, with its SCF unconverged (80 atoms, 3 k-points, spin-polarised, cell with vacuum): 22 min on 16 vCPUs (AMD EPYC).", "r²SCAN+U relaxation in a fixed cell (80 atoms, 3 k-points, spin-polarised, cell with vacuum, 8 steps): 73 min on 32 vCPUs (AMD EPYC).", "r²SCAN+U single point, 13 runs (spin-polarised): from 23 s (40 atoms, 6 k-points, cell with vacuum) to 5.9 min (120 atoms, 8 k-points, cell with vacuum) on 16 vCPUs (AMD EPYC), summing to 27 min.", "r²SCAN+U relaxation in a fixed cell, 9 runs (spin-polarised): from 92 s (40 atoms, 24 k-points, 6 steps) to 8.9 min (120 atoms, 3 k-points, cell with vacuum, 6 steps) on 16 vCPUs (AMD EPYC), summing to 45 min.", "r²SCAN+U single point with band energies, 5 runs (spin-polarised): from 18 s (40 atoms, 8 k-points, bands at 1 k-point) to 18 min (120 atoms, 8 k-points, bands at 22 k-points, cell with vacuum) on 16 vCPUs (AMD EPYC), summing to 40 min.", "HSE06 single point (40 atoms, 8 k-points, spin-polarised): 3.0 min on 16 vCPUs (AMD EPYC).", "HSE06 single point, 2 runs (80 atoms, 3 k-points, spin-polarised, cell with vacuum): 2.7 to 5.7 h each on 32 vCPUs (AMD EPYC).", "HSE06 single point (40 atoms, 6 k-points, spin-polarised, cell with vacuum): 61 min on 16 vCPUs (AMD EPYC).", "Together these used 369 vCPU-hours.", "These runs were for 4 cuts of its faces together."]}}